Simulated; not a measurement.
{"material": "amorphous SiO₂/largely crystalline HfO₂ with an oxide layer of 75% W and 25% Rb", "family": "dipole layers between amorphous silica and largely crystalline hafnia", "design": {"dopant": "W", "codopant": "Rb", "share": 25}, "added_cations_1e14_per_cm2": {"Rb": 1.81, "W": 5.44}, "method": "Learned potentials made this structure. NEP89 quenched the two films, and PET-MAD relaxed them, and then, with every mass set to 25 u, melted the middle of the stack at 5000 K, held it at 3200 K for 4.5 ps, cooled it to 1400 K in 9 ps and then to 100 K, and relaxed it. r²SCAN at 500 eV (PAW, Γ point, dipole correction) then relaxed it for up to 12 steps, towards 0.12 eV/Å. Atoms tagged 0 stayed where the potentials put them, and those tagged 2 moved as one body. The undoped stacks' and crystalline oxides' values were calculated beforehand in the DFT code, with the same PAW files. A threshold shift is the vacuum step of a blank, which is the same stack with a layer of HfO₂, less this stack's.", "check_against_measurements": "This method missed its check: for six elements, differences between mean shifts were 0.32 V off, where 0.25 was allowed and predicting no change gives 0.44. That supports a large change's direction, and not its size. The other quantities are unchecked. No measured shift was compared for Rb. No measured shift was compared for W.", "limits": "There is no silicon channel, gate metal or fixed charge, and the layer was put at the interface by hand. The potentials have no explicit long-range electrostatics. PET-MAD's energies favour large dipoles more than r²SCAN's do, so it probably exaggerates differences between layers. The slab's free faces can set its gap. The melt's height is fixed by an assumed volume for each oxide, which the added thickness mostly repeats.", "note": "This is one small glass. Its step scatters from glass to glass by 0.6 to 1.2 V, depending on the layer, so only the mean of many is a prediction. A state's shares are as the DFT code divides it among the atoms, and another division would give other shares.", "zero_of_the_shifts": "The blank only adds HfO₂ to HfO₂, which should shift nothing, yet its vacuum step lies 0.26 ± 0.05 V from that of the stack with no layer, for an unknown cause. So the zero of these shifts is unsure by about that much, and those from the blank were mostly more negative than the measured ones.", "threshold_shift_of_all_cells_V": {"mean": -0.943, "standard_error": 0.091, "cells": 125, "mean_from_the_stack_with_no_layer": -0.665}, "r2SCAN": {"vacuum_step_hafnia_less_silica_eV": 0.513, "slab_gap_eV": 1.268, "highest_filled_state_shares": {"O": 0.96, "Si": 0.0, "Hf": 0.03, "Rb": 0.0, "W": 0.0}, "lowest_empty_state_shares": {"O": 0.37, "Si": 0.04, "Hf": 0.0, "Rb": 0.0, "W": 0.59}, "threshold_shift_V": -2.121, "largest_force_left_eV_per_angstrom": 0.211, "dopants": {"Rb": {"effective_coordination_number": 5.99, "oxygen_bond_angstrom": 2.887, "share_of_its_oxygens_on_Si": 0.25, "share_of_its_oxygens_on_Hf": 0.42}, "W": {"effective_coordination_number": 4.09, "oxygen_bond_angstrom": 1.801, "share_of_its_oxygens_on_Si": 0.22, "share_of_its_oxygens_on_Hf": 0.56}}, "Si_O_Si_bridges": 45, "oxygens_on_one_Si": 6, "O_O_bonds": 0}, "structure_from_the_learned_potentials": {"cell_angstrom": [10.5, 10.5, 30.0], "elements": "O O O Si O Si O Si O O O Si Si O Si O Si O O Si O O O Si Si O O O Si Si O Si O Si O Si O Si O Si O O Si O Si O O O O Si O O O O O O O O O O Si O Si O Si O O O O O Si O Hf Hf O Hf O O O O O O Hf O Hf Hf O Hf O Hf O O O O O Hf Hf Hf O O Hf O Hf O O O O Hf Hf O O O Hf O O O Hf O O Hf O O O Hf O O O O O O Hf O Hf O O O Hf O O Hf O O Hf O O O Rb O O W Rb O W W O O O O W O O O O O W O O O O O W", "tags": "111010011010001111101001000000111001010101100100101101010011110010001110222112122122121111221112111212121121212122121122212221212111212212121221111111111111111111111111111", "positions_angstrom": [[2.695, 5.96, 9.867], [3.829, 1.95, 11.744], [4.409, 0.44, 9.627], [3.048, 6.274, 8.317], [4.579, 7.029, 11.607], [3.704, 4.766, 5.852], [3.866, 1.414, 7.362], [4.758, 0.737, 11.17], [0.164, 9.101, 11.935], [5.513, 8.206, 5.237], [5.851, 5.917, 9.556], [8.765, 9.824, 6.17], [5.03, 0.634, 8.179], [2.208, 0.648, 5.413], [1.055, 8.026, 11.077], [5.983, 8.484, 9.98], [5.642, 7.334, 8.847], [8.545, 0.068, 11.806], [8.424, 1.617, 9.718], [8.962, 6.721, 6.361], [6.432, 8.426, 12.762], [8.94, 5.704, 7.641], [10.147, 10.12, 5.325], [3.195, 6.231, 11.394], [7.987, 1.631, 8.156], [7.657, 6.452, 5.39], [0.04, 3.918, 8.798], [5.44, 9.821, 7.288], [5.764, 9.775, 5.68], [8.961, 4.293, 8.437], [4.489, 9.779, 11.846], [9.304, 9.39, 11.049], [1.022, 1.247, 9.193], [3.611, 1.467, 5.762], [2.461, 5.691, 5.249], [5.383, 8.429, 11.516], [8.666, 0.412, 7.36], [9.853, 3.214, 12.389], [1.766, 6.825, 7.496], [0.809, 10.12, 8.996], [6.324, 6.992, 7.434], [7.937, 4.337, 9.708], [3.743, 3.442, 11.044], [6.371, 1.542, 8.229], [6.106, 6.777, 5.829], [8.368, 2.632, 12.129], [8.414, 3.063, 7.507], [5.112, 5.533, 5.426], [1.67, 8.973, 9.868], [1.471, 6.856, 5.887], [0.014, 6.783, 10.787], [9.805, 9.764, 9.548], [4.819, 0.511, 5.085], [3.308, 4.716, 12.0], [8.879, 8.308, 6.766], [5.335, 3.757, 10.652], [3.632, 4.993, 7.472], [3.628, 3.132, 5.439], [2.158, 7.315, 12.032], [0.371, 2.716, 11.239], [7.867, 1.403, 11.221], [9.069, 7.13, 13.435], [1.202, 9.896, 5.832], [1.726, 8.403, 5.352], [6.564, 4.831, 10.453], [1.096, 9.805, 7.436], [4.09, 7.516, 8.515], [7.354, 10.024, 5.353], [9.79, 4.81, 12.342], [2.555, 3.273, 9.906], [0.978, 2.812, 9.723], [10.402, 6.494, 5.619], [4.095, 9.416, 24.481], [9.351, 9.411, 24.493], [5.241, 0.663, 24.915], [7.52, 9.424, 20.681], [5.463, 9.276, 20.168], [0.315, 2.411, 23.096], [5.523, 1.433, 18.266], [5.567, 5.915, 23.096], [5.237, 4.166, 24.91], [7.348, 5.967, 19.343], [4.091, 5.912, 24.48], [8.097, 2.411, 22.91], [3.694, 1.819, 17.098], [1.432, 0.663, 23.378], [6.445, 3.991, 21.185], [5.055, 9.597, 18.143], [0.502, 8.329, 15.858], [8.646, 6.189, 20.851], [0.318, 9.412, 23.098], [8.092, 5.914, 22.909], [6.79, 0.776, 21.329], [9.182, 4.316, 21.144], [4.21, 3.562, 20.107], [1.427, 7.662, 23.374], [7.752, 1.145, 17.639], [5.733, 2.185, 20.286], [0.408, 2.377, 20.156], [2.801, 0.668, 24.854], [3.62, 9.54, 20.876], [10.494, 7.657, 24.908], [5.293, 5.336, 20.062], [5.237, 7.663, 24.911], [7.807, 2.288, 19.275], [2.203, 5.582, 18.751], [8.055, 0.663, 24.871], [6.789, 6.335, 17.414], [4.092, 2.412, 24.483], [1.685, 0.357, 21.213], [2.84, 5.909, 22.891], [9.232, 8.197, 20.627], [1.428, 4.161, 23.376], [2.846, 9.424, 22.893], [0.304, 9.213, 18.529], [5.572, 9.416, 23.101], [9.13, 2.408, 20.855], [9.062, 10.306, 16.56], [2.798, 4.164, 24.849], [9.349, 2.408, 24.493], [0.312, 5.91, 23.093], [3.821, 6.601, 20.541], [8.052, 7.663, 24.866], [6.683, 4.163, 23.392], [10.494, 4.16, 24.91], [1.694, 7.953, 21.161], [2.845, 2.41, 22.892], [0.627, 4.512, 16.008], [2.798, 7.665, 24.843], [1.845, 4.314, 21.211], [0.286, 9.459, 20.515], [1.829, 1.961, 15.9], [9.346, 5.909, 24.492], [6.482, 9.673, 15.489], [8.051, 4.162, 24.866], [8.101, 9.42, 22.91], [2.385, 2.336, 20.506], [10.498, 0.66, 24.913], [6.941, 7.545, 21.361], [6.687, 0.664, 23.395], [3.964, 10.497, 16.625], [5.571, 2.413, 23.102], [6.682, 7.664, 23.393], [5.525, 7.865, 17.426], [7.342, 9.957, 18.619], [4.496, 3.366, 15.948], [2.185, 9.924, 14.215], [6.665, 6.785, 15.271], [7.283, 4.567, 16.359], [5.977, 8.278, 14.595], [2.958, 6.327, 16.326], [9.289, 0.238, 20.756], [1.943, 5.986, 20.393], [9.84, 8.776, 17.059], [7.251, 5.622, 11.731], [9.519, 2.339, 16.821], [5.249, 5.265, 18.113], [0.15, 6.185, 20.191], [6.246, 3.426, 15.453], [4.241, 8.148, 14.603], [4.11, 1.02, 20.805], [6.939, 1.82, 15.861], [8.395, 8.048, 10.999], [3.23, 9.363, 18.999], [8.945, 6.448, 11.902], [6.328, 3.712, 13.768], [6.289, 1.185, 11.333], [2.556, 1.988, 18.595], [8.675, 7.442, 17.304], [10.328, 2.716, 13.882], [0.293, 2.864, 15.7]]}, "structure_after_r2SCAN": {"cell_angstrom": [10.5, 10.5, 30.0], "elements": "O O O Si O Si O Si O O O Si Si O Si O Si O O Si O O O Si Si O O O Si Si O Si O Si O Si O Si O Si O O Si O Si O O O O Si O O O O O O O O O O Si O Si O Si O O O O O Si O Hf Hf O Hf O O O O O O Hf O Hf Hf O Hf O Hf O O O O O Hf Hf Hf O O Hf O Hf O O O O Hf Hf O O O Hf O O O Hf O O Hf O O O Hf O O O O O O Hf O Hf O O O Hf O O Hf O O Hf O O O Rb O O W Rb O W W O O O O W O O O O O W O O O O O W", "tags": "111010011010001111101001000000111001010101100100101101010011110010001110222112122122121111221112111212121121212122121122212221212111212212121221111111111111111111111111111", "positions_angstrom": [[2.692, 5.931, 9.851], [3.82, 1.916, 11.714], [4.384, 0.408, 9.606], [3.048, 6.274, 8.317], [4.569, 6.992, 11.585], [3.704, 4.766, 5.852], [3.866, 1.414, 7.362], [4.729, 0.683, 11.158], [0.138, 9.033, 11.894], [5.513, 8.206, 5.237], [5.848, 5.887, 9.527], [8.765, 9.824, 6.17], [5.03, 0.634, 8.179], [2.208, 0.648, 5.413], [1.026, 7.959, 11.034], [5.977, 8.452, 10.021], [5.642, 7.325, 8.867], [8.54, 0.032, 11.782], [8.424, 1.589, 9.705], [8.962, 6.721, 6.361], [6.387, 8.415, 12.853], [8.94, 5.704, 7.641], [10.147, 10.12, 5.325], [3.192, 6.197, 11.381], [7.987, 1.631, 8.156], [7.657, 6.452, 5.39], [0.04, 3.918, 8.798], [5.44, 9.821, 7.288], [5.764, 9.775, 5.68], [8.961, 4.293, 8.437], [4.446, 9.738, 11.836], [9.279, 9.344, 11.025], [1.014, 1.226, 9.17], [3.611, 1.467, 5.762], [2.461, 5.691, 5.249], [5.386, 8.396, 11.583], [8.666, 0.412, 7.36], [9.809, 3.17, 12.32], [1.766, 6.825, 7.496], [0.8, 10.099, 8.999], [6.324, 6.992, 7.434], [7.945, 4.353, 9.707], [3.742, 3.404, 11.02], [6.371, 1.542, 8.229], [6.106, 6.777, 5.829], [8.318, 2.615, 12.058], [8.414, 3.063, 7.507], [5.112, 5.533, 5.426], [1.655, 8.937, 9.85], [1.471, 6.856, 5.887], [-0.013, 6.73, 10.73], [9.793, 9.735, 9.528], [4.819, 0.511, 5.085], [3.298, 4.676, 11.973], [8.879, 8.308, 6.766], [5.312, 3.727, 10.577], [3.632, 4.993, 7.472], [3.628, 3.132, 5.439], [2.127, 7.261, 12.0], [0.351, 2.679, 11.196], [7.841, 1.353, 11.197], [9.108, 7.097, 13.385], [1.202, 9.896, 5.832], [1.726, 8.403, 5.352], [6.546, 4.806, 10.447], [1.096, 9.805, 7.436], [4.09, 7.516, 8.515], [7.354, 10.024, 5.353], [9.747, 4.767, 12.291], [2.549, 3.242, 9.881], [0.973, 2.792, 9.7], [10.402, 6.494, 5.619], [4.035, 8.857, 24.02], [9.291, 8.852, 24.032], [5.181, 0.104, 24.454], [7.465, 8.862, 20.237], [5.411, 8.735, 19.674], [0.255, 1.852, 22.636], [5.448, 0.827, 17.786], [5.507, 5.356, 22.635], [5.177, 3.607, 24.45], [7.324, 5.401, 18.861], [4.031, 5.353, 24.02], [8.037, 1.852, 22.449], [3.614, 1.361, 16.725], [1.372, 0.104, 22.918], [6.39, 3.429, 20.726], [4.975, 9.166, 17.694], [0.536, 7.732, 15.514], [8.601, 5.616, 20.402], [0.258, 8.854, 22.637], [8.033, 5.356, 22.449], [6.735, 0.218, 20.866], [9.121, 3.746, 20.68], [4.202, 3.029, 19.508], [1.367, 7.103, 22.914], [7.652, 0.508, 17.091], [5.686, 1.633, 19.83], [0.317, 1.798, 19.705], [2.741, 0.109, 24.393], [3.562, 8.975, 20.419], [10.434, 7.098, 24.448], [5.244, 4.809, 19.605], [5.177, 7.104, 24.451], [7.692, 1.676, 18.768], [2.187, 5.057, 18.328], [7.995, 0.104, 24.411], [6.781, 5.869, 16.977], [4.032, 1.853, 24.022], [1.644, -0.197, 20.762], [2.78, 5.35, 22.431], [9.188, 7.632, 20.214], [1.368, 3.602, 22.915], [2.786, 8.865, 22.432], [0.255, 8.723, 18.132], [5.512, 8.857, 22.641], [9.019, 1.843, 20.364], [9.092, 9.766, 16.043], [2.738, 3.605, 24.388], [9.289, 1.85, 24.032], [0.252, 5.351, 22.632], [3.787, 6.051, 20.121], [7.992, 7.104, 24.406], [6.623, 3.604, 22.931], [10.434, 3.601, 24.45], [1.655, 7.4, 20.701], [2.785, 1.852, 22.432], [0.497, 4.125, 16.096], [2.738, 7.106, 24.383], [1.815, 3.753, 20.753], [0.208, 8.919, 20.127], [1.779, 1.635, 15.561], [9.286, 5.35, 24.031], [6.403, 9.549, 15.626], [7.991, 3.603, 24.405], [8.041, 8.862, 22.45], [2.284, 1.778, 20.078], [10.438, 0.101, 24.452], [6.856, 6.963, 20.879], [6.627, 0.105, 22.935], [3.762, 10.044, 16.222], [5.511, 1.854, 22.642], [6.622, 7.105, 22.932], [5.484, 7.477, 16.73], [7.373, 9.378, 18.2], [4.487, 2.914, 15.624], [2.064, 9.573, 14.077], [6.782, 6.517, 14.849], [7.241, 4.18, 15.914], [5.905, 8.063, 14.717], [2.869, 5.893, 15.936], [9.226, -0.313, 20.356], [1.89, 5.45, 19.963], [9.837, 8.255, 16.654], [7.202, 5.597, 11.738], [9.441, 1.777, 16.557], [5.152, 4.971, 17.644], [0.105, 5.614, 19.744], [6.187, 3.031, 15.019], [4.212, 7.836, 14.383], [4.052, 0.476, 20.328], [7.0, 1.471, 15.284], [8.368, 8.005, 10.96], [3.181, 8.806, 18.537], [8.912, 6.407, 11.868], [6.093, 3.422, 13.352], [6.271, 1.104, 11.273], [2.446, 1.414, 18.182], [8.648, 6.95, 16.941], [10.258, 2.6, 13.766], [0.217, 2.519, 15.575]]}, "run_times": ["melt and quench of 2 cells with the learned potential PET-MAD, 64 runs (171 atoms): 2,789 to 5,677 s each on 4 vCPUs (AMD EPYC, Intel Xeon).", "r²SCAN relaxation, 128 runs (171 atoms): 146 to 1,477 s each on 16 vCPUs (AMD EPYC, Intel Xeon).", "HSE06 single point, 4 runs (171 atoms): 483 to 1,180 s each on 16 vCPUs (AMD EPYC, Intel Xeon)."]}